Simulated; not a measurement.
{"formula": "BaLa3(BO3)4", "space_group": "R32", "property": "plasma frequency and Fermi velocity", "method": {"name": "r²SCAN", "program": "The DFT code and BoltzTraP2 26.3.1", "known_error": "In our tests on 28 metals, its plasma frequencies missed the measured ones by 13% in the median and were mostly too high, most of all in the magnets Fe and FeSn, at 1.7 and 2.6 times the measured."}, "notes": ["BoltzTraP2 interpolated the bands from 238 irreducible k-points. The sums over the Fermi surface are at 300 K, without spin–orbit coupling. The plasma frequency is Drude's, unscreened. All electrons are taken to have one mean free path λ, which isn't calculated. Correlations that make electrons heavier are left out.", "These are the figures of the magnetic order that is given, and can change much with that order.", "The remaining notes are on the crystal's structure and ground state.", "Without a U, r²SCAN can turn an insulating oxide or halide with moments into a metal.", "r²SCAN can give a metal moments that are too large, or that the real one lacks, and can choose the wrong order."], "caution": "The crystal's structure or ground state is in some doubt; see the notes after the results.", "values": {"plasma_frequency_eV": 0.83, "rms_fermi_velocity_1e5_m_per_s": 0.81, "resistivity_times_mean_free_path_1e-16_ohm_m2": 60.8, "lowest_plasma_frequency_eV": 0.75, "highest_plasma_frequency_eV": 0.87, "resistivity_times_mean_free_path_along_best_axis_1e-16_ohm_m2": 56.3, "resistivity_times_mean_free_path_along_worst_axis_1e-16_ohm_m2": 72.5, "spin_polarisation_of_current_percent": -99}, "structure": {"cell": {"a": 10.576, "c": 9.335}, "sites": [["Ba", "3a", 0, 0, 0], ["La", "9d", 0.5307, 0, 0], ["B", "3b", 0, 0, 0.5], ["B", "9e", 0.4672, 0, 0.5], ["O", "9e", 0.5976, 0, 0.5], ["O", "9e", 0.8695, 0, 0.5], ["O", "18f", 0.0058, 0.2039, 0.8199]], "relaxed_in": "r²SCAN", "starting_structure": "a calculated one from the Alexandria database"}, "ground_state": {"method": "r²SCAN", "program": "dft", "energy_above_hull_meV_per_atom": 106, "magnetic_order": "ferromagnetic", "kind_of_order_is_decided_in_this_method": false}, "notes_on_the_results": {"notes": ["The plasma frequency is 0.87 eV in the ab plane and 0.75 along c, with a root mean square of 0.83.", "The resistivity times λ is 56.3 × 10⁻¹⁶ Ω m² in the ab plane and 72.5 along c, with a harmonic mean of 60.8.", "The mean plasma frequency is 0.06 eV for the majority spin and 0.83 eV for the minority spin, which add in squares. In these sums the two spins have 0.01 and 0.60 states per eV and atom, with root-mean-square velocities of 0.51 and 0.81 × 10⁵ m/s. With one relaxation time, the current's spin polarisation is 99%, in favour of the minority spin.", "The remaining notes are on the crystal's structure and ground state.", "The magnetic order is undecided, since a rougher run with opposed spins, which are slight within the atomic spheres, ended near or below parallel spins and wasn't followed up.", "The ground state's Fermi level lies about 0.2 eV below a gap of about 4.7 eV, with 1 hole between them for every 20 atoms. A functional without exact exchange, or a high symmetry, can spread out a carrier that the real crystal traps."]}, "run_times": {"this_property": ["r²SCAN single point with band energies, 5 runs (20 atoms, 325 k-points, spin-polarised): from 42 s (bands at 40 k-points) to 1.7 min (bands at 320 k-points) on 16 vCPUs (AMD EPYC), summing to 6.0 min.", "BoltzTraP2, band interpolation and Boltzmann transport, 3 runs (20 atoms, 8 bands): from 3 s (40 irreducible k-points) to 3 s (238 irreducible k-points) on 4 vCPUs (AMD EPYC), summing to 9 s.", "Together these used 97 vCPU-minutes."]}}